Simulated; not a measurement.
{"formula": "La3MgP2N6", "space_group": "P-3m1", "property": "optical response and colour of a metal", "method": {"name": "r²SCAN", "program": "dft", "known_error": "In our tests on 21 metals, its reflectance near 633 nm missed the measured one by 4 percentage points in the median, but by 19 to 28 in copper, TiN and AuAl₂, and in an earlier test by 38 in VN."}, "notes": ["The spectrum is that of independent particles, without local fields or spin–orbit coupling. The free electrons' damping isn't calculated, but taken as 0.1 eV. The transitions between bands are smeared by 0.1 eV, and their lifetimes, which would smooth peaks and dips, are left out.", "A reflectance is a flat surface's at normal incidence, and the colour is that of its mirror reflection in daylight. They and ε are means over polarisations. The film is free-standing and has that mean ε, and the sunlight is AM1.5G. The sphere is far smaller than the wavelength, and a value for a range is a mean over photon energy.", "The lowest plasmon is taken as the first energy at which ε₁ rises through zero with an ε₂ under 2, or under 5 if that zero is sharp. The strongest peak of energy loss can lie far higher."], "caution": "Some of these results are doubtful; see the notes after them.", "values": {"unscreened_plasma_energy_of_free_electrons_eV": 1.77, "least_unscreened_plasma_energy_over_polarisations_eV": 0.74, "polarisation_of_plasmon_and_onset": "along c", "lowest_plasmon_eV": 1.47, "interband_onset_eV": null, "width_of_clear_window_above_plasmon_eV": 0.9, "reflectance_percent": {"450 nm": 23, "550 nm": 22, "633 nm": 19, "650 nm": 19}, "permittivity_at_633_nm": {"ε1": 6.6, "ε2": 0.99}, "interband_ε2": {"0.5 eV": 12, "0.75 eV": 7.5, "1 eV": 2.9, "1.25 eV": 0.46, "1.5 eV": 0.53, "2 eV": 0.99, "3 eV": 2.8, "5 eV": 6.6}, "colour_CIELAB": {"L*": 54, "a*": -2, "b*": -3, "C*": 4}, "sunlight_absorbed_by_an_opaque_piece_percent": 74, "daylight_through_a_10_nm_film_percent": 77, "width_of_hyperbolic_range_eV": 0.48, "absorption_of_a_small_sphere_in_water_um2_per_um3": {"400 to 700 nm": 3.9, "700 to 1350 nm": 7.3}, "mean_interband_ε2_from_800_to_2500_nm": 4.1}, "structure": {"cell": {"a": 5.61, "c": 6.362}, "sites": [["La", "1a", 0, 0, 0], ["La", "2d", "1/3", "2/3", 0.3468], ["Mg", "1b", 0, 0, 0.5], ["P", "2d", "1/3", "2/3", 0.8037], ["N", "6i", 0.1765, 0.8235, 0.7053]], "relaxed_in": "r²SCAN", "starting_structure": "a calculated one from the Alexandria database"}, "ground_state": {"method": "r²SCAN", "program": "dft", "energy_above_hull_meV_per_atom": 56, "magnetic_order": "none"}, "notes_on_the_results": {"notes": ["The free electrons' plasma energy is 1.77 eV (0.7 across c and 2.9 along c). The plasmon is given for light polarised along c, where the crystal conducts best. With the transitions between bands, the lowest plasmon lies at 1.47 eV, where that polarisation's ε₁ rises through zero and ε₂, with the free electrons' part, is 0.55. By axis, the lowest plasmons are: none under 8 eV (a zero at 0.13 eV is too damped) across c and 1.47 eV along c.", "Up to 8 eV, the mean ε₂ of the transitions between bands has local peaks of 7.2 at 5.1 eV and 6.7 at 6.7 eV. For light polarised along c, the ε₂ of the transitions between bands is already over 1 at 0.3 eV, the lowest energy that is looked at, so no onset is given. But it falls under 1 higher up. Counting only energies below 5 eV, it stays there longest from 1.13 eV, and that stretch ends at 2.36 eV. It stays under 1 from the plasmon up to 2.36 eV, which is a clear window of 0.90 eV.", "At 633 nm, by axis, ε is 7.8 + 1.2i across c and 4.2 + 0.68i along c. Depending on the polarisation, it reflects 23% across c and 12% along c, a contrast of 11 points.", "Between 0.5 and 5 eV, a small sphere of it in water absorbs with its most prominent peak at 1.27 eV, where its cross-section for each volume is 56 μm² per μm³ and ε is −3.4 + 0.80i for the polarisation that absorbs most. The sphere's plasmon needs ε₁ near −3.5 and a small ε₂.", "From 0.94 eV to 1.42 eV the crystal is hyperbolic: ε₁ is negative for one polarisation and positive for another, and in both larger in size than ε₂. The loss matters least at 1.16 eV, where ε is 6.2 + 0.37i across c and −7.1 + 1.1i along c. Its lower end is set by the negative ε₁, and just beyond it ε is −15 + 15i along c. Its upper end is set by the negative ε₁, and just beyond it ε is −0.49 + 0.57i along c.", "Its free electrons move almost only along one direction. Such a metal often opens a gap by a Peierls distortion, which needs a larger cell or less symmetry than the relaxation allows. r²SCAN misplaces the f levels of La, so the transitions from or to them are unreliable.", "The remaining notes are on the crystal's structure and ground state.", "The ground state's Fermi level lies about 0.6 eV below a gap of about 1.2 eV, with 1 hole between them for every 12 atoms."]}, "run_times": {"this_property": ["r²SCAN single point with independent-particle optics (12 atoms, 448 k-points, 132 bands, k·p interpolation between the k-points): 80 s on 4 vCPUs (AMD EPYC)."]}}